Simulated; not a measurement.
{"formula": "Sc3NiZn", "space_group": "Cmcm", "property": "Bader charges", "method": {"name": "r²SCAN, with Bader's analysis of an all-electron density by linearised augmented plane waves (LAPW), on the structure that was relaxed by PAW", "program": "The DFT code, after a first analysis in the DFT code", "known_error": "LAPW is used since a first analysis by PAW showed a very flat density between the atoms. There a small change of the density can create, remove or multiply the electrons outside the atoms, and the DFT code warns that even a small error or strain can change an atom's charge by over 1 e. We give no figure for LAPW's own error, and these values are for one functional, one volume and one k-mesh, and for its default basis. A larger basis can still change or remove a faint maximum."}, "notes": ["Sites are numbered by element in the order of the structure's list, and are given only where an element's atoms differ by 0.05 e or more.", "A Bader charge is not an oxidation state: in a salt it's usually smaller, and in an alloy it also counts how the atoms share the space.", "Our own script averages the atoms' charges, and gives any maximum of the density on a bond between two like atoms of a non-metal or metalloid to those atoms.", "Electrons between the atoms, as in an electride, count as an atom's unless the density has a maximum there."], "caution": "The crystal's structure or ground state is in some doubt; see the notes after the results.", "structure": {"cell": {"a": 4.585, "b": 17.674, "c": 4.59}, "sites": [["Sc", "4c", 0, 0.0667, 0.25], ["Sc", "4c", 0, 0.2497, 0.25], ["Sc", "4c", 0, 0.4322, 0.25], ["Ni", "4c", 0, 0.6603, 0.25], ["Zn", "4c", 0, 0.8425, 0.25]], "relaxed_in": "r²SCAN", "starting_structure": "a calculated one from the Alexandria database"}, "values": {"mean_charges_e": {"Sc": 1.2, "Ni": -1.88, "Zn": -1.53}, "charges_of_unlike_sites_e": {"Sc1": 1.06, "Sc2": 1.48, "Sc3": 1.06}, "mean_basin_volumes_Å3": {"Sc": 14.1, "Ni": 25.0, "Zn": 24.2}, "electrons_outside_the_atoms_per_formula_unit": 0.19}, "ground_state": {"method": "r²SCAN", "program": "dft", "energy_above_hull_meV_per_atom": 61, "magnetic_order": "antiferromagnetic", "kind_of_order_is_decided_in_this_method": false}, "notes_on_the_results": {"notes": ["The density has maxima away from the nuclei, whose 0.19 electrons per formula unit belong to no atom.", "Those maxima are faint: on the way to a nearby nucleus the density falls by at most 0.44%. The charges of a formula unit's atoms add up to the electrons outside the atoms, and so depend on them too.", "No other run in this record confirms LAPW's figures.", "The LAPW run was spin-polarised, and its cell of 20 atoms ended with an absolute magnetisation of 6.03 μB, for the first analysis's 5.93. Its warning lost_moment compares with the moments that it began with.", "The remaining notes are on the crystal's structure and ground state.", "The magnetic order is undecided, since the lowest states are too close to rank with confidence. DFT often gives a metal weak moments that the real one lacks, so this one's may not be real."]}, "run_times": {"this_property": ["r²SCAN single point with Bader charges (20 atoms, 288 k-points, spin-polarised): 2.0 min on 16 vCPUs (AMD EPYC).", "r²SCAN all-electron LAPW single point with Bader charges (20 atoms, 288 k-points, spin-polarised): 7.8 min on 16 vCPUs (Intel Xeon).", "Together these used 2.6 vCPU-hours."]}}